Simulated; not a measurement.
{"material": "Lu₃Si₅ on Cd₂SeTe(001)", "family": "semiconductors under one contact", "design": {"semiconductor": "Cd2SeTe", "face": "(001)", "contact": "Lu3Si5"}, "name": "Lu₃Si₅ on Cd₂SeTe(001)", "semiconductor": "Cd2SeTe", "semiconductor_face": "(001)", "contact": "Lu3Si5", "contact_structure": "AlB₂ type with ordered vacancies", "contact_space_group": "P-62m", "spin": "none, so any magnetic order is left out", "terminating_element": null, "segregated_element": null, "method": "Periodic cells of alternating semiconductor and contact, each with two interfaces and its own orientation of the contact, which takes the strain. The learned potential PET-MAD chose each cell's endings and arrangement. Our DFT code then relaxed all but the semiconductor's middle in r²SCAN (PAW, 480 eV). A barrier joins r²SCAN's Fermi level to the bulk's HSE06 band edges through the electrostatic potential in that middle, with spin–orbit coupling in the valence edge. It and the interface energy are means of the cell's two interfaces. The interface energy is against the bulk semiconductor and the strained contact, whose strain energy is the learned potential's, at the chemical potentials given, which are in the middle of any range that is left free, and against the pure element for any added atoms. That with no reservoir has each cell at the potentials that favour it least, of those that the two crystals allow with the difference between the two mixed elements held as given. A relaxation has settled once its forces are under 0.12 eV/Å and the next step promises under 0.03 eV, or once they are under 0.35 eV/Å and two steps have gained under 0.03 eV.", "check_against_measurements": {"summary": "The calculated electron barriers were compared with 84 published values, for cleanly laid metals and a few silicides on 16 semiconductors, and their difference between two semiconductors under one contact was 0.42 eV off (root mean square), or 0.38 eV without two partly finished cases. Diamond, SiC, GaN and ZnO were then set aside, as their barriers had been 0.6 to 1.2 eV off in separate checks of changing the contact, and on the other eleven it was 0.30 eV off, against 0.58 eV for predicting none, with barriers that were 0.16 eV too low on average, and nearly 0.4 eV on ZnS, ZnTe and CdTe. The difference between two contacts on one III–V crystal was worse than predicting none, and so was that between two nitrides or other such compounds on Si or Ge. On Ge, counting a later comparison, six of the seven contacts that were calculated under 0.35 eV measure 0.49 to 0.60. The ordered alloys, InAs, GaSb, AlSb, AlP, BP, BAs, BeTe, CdSe, the polar faces of CdS, compound contacts on any of these but Si and Ge, hole barriers, interface energies and the effect of changing the face are unchecked.", "properties": {"electron barrier": {"bar": "missed, with an error in a change of 0.42 eV, against a bar of 0.40 and 1.50 for predicting no change, once two partly finished cases are counted", "least_change_taken_as_resolved": "0.45 eV"}}, "failed": {"a barrier's change between two contacts on one III–V crystal": "an error in a change of 0.22 eV, against a bar of 0.40 and 0.17 for predicting no change", "a barrier's change between two nitrides or other such compounds on Si or Ge": "an error in a change of 0.36 eV, against a bar of 0.40 and 0.26 for predicting no change"}}, "known_limit": "Where our DFT code holds a lanthanide's 4f shell in the core, it uses pslibrary's PAW files with an added f projector. That projector was set by agreement with VASP, so a repeat in VASP isn't wholly independent.", "notes": ["the 4f electrons of Lu are held in the core, as for a trivalent atom", "every interface is clean and at 0 K; the search lets the outer 3 to 4 Å of each crystal mix, which for a reactive metal can take up most or all of the contact, as that may be only 11 Å thick", "the search is short and can miss the lowest arrangement, and the barriers have no image lowering or band bending", "the k-mesh is shifted to leave out the zone's centre, so states at a band's very edge aren't sampled; a negative barrier means that the Fermi level lies in the band, and its size is rough", "VASP supplied the band edges' small steps from the k-mesh to the true extrema, and the spin–orbit shift", "the two mixed elements' chemical potentials differ as the energies of formation of CdSe and CdTe do, or as nearly as the contact allows", "Cd₂SeTe is an ordered crystal, which stands for the alloy with equal parts", "a parent compound's calculated gap is 0.2 to 0.4 eV too narrow, so this crystal's is probably narrower than the real alloy's"], "caution": "Some of these results are doubtful; see the notes after them.", "electron_barrier_eV": -0.41, "hole_barrier_eV": 1.51, "hse06_band_gap_eV": 1.1, "interface_energy_J_per_m2": -0.39, "interface_energy_with_no_reservoir_J_per_m2": 0.36, "values_are": "means over the cells", "cells_without_a_result": 0, "barrier_standard_error_eV": 0.14, "barrier_standard_error_is": "from the 0.14 eV by which such a contact's cells usually scatter", "chemical_potentials_against_the_elements_eV": {"Cd": -0.55, "Se": -0.95, "Te": -0.55, "Lu": -0.87, "Si": -0.52}, "cells": [{"contact_face": "(10-10)", "contact_strains_percent": [4.5, -1.3], "area_angstrom2": 81.0, "formula": "Cd32Lu29Se20Si39Te17", "electron_barrier_eV": -0.41, "hole_barrier_eV": 1.51, "interface_energy_J_per_m2": -0.39, "rough_electron_barriers_at_the_semiconductors_upper_and_lower_faces_from_the_field_in_its_middle_eV": [-0.3, -0.53], "k_mesh": [4, 2, 1], "largest_force_eV_per_angstrom": 0.099, "relaxation_settled": true, "thickest_mixed_layer_angstrom": 1.7, "contact_atoms": 68, "contact_atoms_over_3.6_angstrom_from_the_semiconductors": 49, "structure_from_the_learned_potential": {"lattice_angstrom": [[4.5, 4.501, 0.0], [-9.0, 9.002, 0.0], [1.619, -2.77, 43.626]], "species": ["Lu", "Si", "Lu", "Si", "Si", "Lu", "Si", "Si", "Si", "Lu", "Si", "Lu", "Lu", "Se", "Cd", "Se", "Lu", "Se", "Si", "Se", "Lu", "Cd", "Cd", "Cd", "Te", "Te", "Te", "Te", "Cd", "Cd", "Cd", "Cd", "Se", "Se", "Se", "Se", "Cd", "Cd", "Cd", "Cd", "Te", "Te", "Te", "Te", "Cd", "Cd", "Cd", "Cd", "Se", "Se", "Se", "Se", "Cd", "Cd", "Cd", "Cd", "Te", "Te", "Te", "Te", "Cd", "Cd", "Cd", "Cd", "Se", "Se", "Se", "Se", "Cd", "Cd", "Cd", "Cd", "Te", "Te", "Te", "Te", "Cd", "Cd", "Cd", "Cd", "Se", "Se", "Te", "Se", "Se", "Si", "Lu", "Lu", "Lu", "Si", "Si", "Si", "Lu", "Lu", "Lu", "Si", "Si", "Si", "Lu", "Lu", "Lu", "Si", "Si", "Si", "Si", "Si", "Si", "Si", "Si", "Si", "Lu", "Lu", "Lu", "Lu", "Lu", "Lu", "Si", "Si", "Si", "Si", "Si", "Si", "Lu", "Lu", "Lu", "Si", "Si", "Si", "Si", "Si", "Si", "Si", "Si", "Si", "Lu", "Lu", "Lu"], "cartesian_positions_angstrom": [[-6.644, 10.897, -18.066], [2.381, 4.915, -18.097], [-3.668, 7.812, -18.041], [-3.782, 10.724, -17.923], [-0.772, 7.68, -17.87], [-0.684, 4.827, -17.806], [-6.596, 7.912, -17.739], [-3.628, 4.876, -17.706], [-0.47, 1.983, -17.469], [-4.474, 12.908, -16.225], [1.616, 4.04, -16.164], [-1.538, 9.912, -16.064], [1.464, 7.101, -15.998], [-3.749, 7.981, -15.263], [-6.115, 9.465, -15.213], [-1.346, 4.624, -14.842], [0.297, 2.448, -14.443], [-2.904, 11.573, -14.336], [2.74, 4.979, -14.341], [-0.192, 8.48, -14.136], [-2.175, 6.763, -13.437], [-5.752, 11.529, -13.314], [1.95, 6.292, -12.31], [-6.753, 6.933, -11.809], [0.067, 2.327, -11.256], [-4.172, 6.775, -11.046], [-0.358, 6.683, -10.922], [-4.739, 11.262, -10.701], [-0.018, 0.216, -9.312], [0.06, 8.978, -9.315], [-0.015, 4.411, -9.282], [-4.456, 8.904, -9.144], [-2.177, 9.013, -7.816], [-6.776, 8.996, -7.836], [2.232, 4.526, -7.846], [-2.252, 4.474, -7.818], [-2.25, 6.751, -6.324], [-2.25, 11.252, -6.324], [-6.75, 11.252, -6.324], [2.25, 6.751, -6.324], [0.0, 6.751, -4.631], [-4.5, 6.751, -4.631], [-4.5, 11.252, -4.631], [0.0, 2.25, -4.631], [0.0, 9.002, -2.94], [-4.5, 9.002, -2.94], [0.0, 0.0, -2.94], [0.0, 4.501, -2.94], [-2.25, 9.002, -1.47], [-6.75, 9.002, -1.47], [2.25, 4.501, -1.47], [-2.25, 4.501, -1.47], [-2.25, 6.751, 0.0], [-2.25, 11.252, 0.0], [-6.75, 11.252, 0.0], [2.25, 6.751, 0.0], [0.0, 6.751, 1.693], [-4.5, 6.751, 1.693], [-4.5, 11.252, 1.693], [0.0, 2.25, 1.693], [0.0, 9.002, 3.384], [-4.5, 9.002, 3.384], [0.0, 0.0, 3.384], [0.0, 4.501, 3.384], [-2.25, 9.002, 4.854], [-6.75, 9.002, 4.854], [2.25, 4.501, 4.854], [-2.25, 4.501, 4.854], [-2.25, 6.751, 6.324], [-2.25, 11.252, 6.324], [-6.75, 11.252, 6.324], [2.25, 6.751, 6.324], [-0.008, 6.633, 7.963], [-4.49, 6.763, 7.967], [-4.508, 11.258, 8.187], [0.007, 2.154, 8.077], [-4.064, 8.912, 9.643], [-4.217, 4.472, 9.465], [-0.102, 4.318, 9.834], [4.346, 4.515, 9.953], [1.873, 5.677, 10.987], [-1.808, 8.646, 11.063], [-2.275, 4.885, 11.628], [-5.638, 8.005, 11.889], [1.381, 2.306, 11.946], [-7.697, 9.006, 12.313], [0.234, 7.245, 12.767], [3.063, 4.334, 12.998], [-2.588, 10.317, 13.023], [-5.03, 11.001, 14.508], [-2.091, 7.961, 14.527], [0.83, 5.038, 14.581], [-2.088, 5.03, 14.632], [-5.005, 8.09, 14.665], [0.92, 2.084, 14.67], [-7.926, 8.264, 14.775], [-4.957, 5.152, 14.858], [-1.979, 2.156, 14.904], [0.102, 7.243, 16.438], [-2.86, 10.252, 16.459], [3.136, 4.219, 16.44], [-0.111, 4.042, 16.515], [-3.056, 7.042, 16.504], [-6.072, 10.047, 16.465], [-1.802, 2.314, 17.646], [-4.788, 5.323, 17.66], [-7.833, 8.284, 17.802], [1.02, 5.133, 18.312], [-1.975, 8.143, 18.322], [-4.998, 11.11, 18.319], [-1.992, 5.128, 18.42], [-4.981, 8.126, 18.395], [1.006, 2.136, 18.402], [0.255, 7.363, 20.064], [-2.756, 10.374, 20.079], [3.261, 4.363, 20.063], [-1.296, 2.808, 20.09], [-4.302, 5.821, 20.087], [-7.288, 8.83, 20.106], [0.383, 4.488, 20.542], [-2.621, 7.492, 20.549], [-5.621, 10.5, 20.548], [-2.106, 4.995, 21.968], [-5.12, 8.011, 21.972], [0.892, 2.004, 21.994], [2.119, 6.236, 21.97], [-0.869, 9.224, 21.963], [-3.849, 12.284, 22.015], [0.377, 4.481, 23.431], [-2.609, 7.505, 23.378], [-5.585, 10.53, 23.316], [-1.285, 2.813, 23.809], [-4.268, 5.834, 23.778], [-7.282, 8.896, 23.907], [0.223, 7.319, 23.917], [-2.719, 10.338, 23.868], [3.197, 4.384, 23.904]]}, "structure_relaxed_in_r2scan": {"lattice_angstrom": [[4.5, 4.501, 0.0], [-9.0, 9.002, 0.0], [1.623, -2.769, 43.613]], "species": ["Lu", "Si", "Lu", "Si", "Si", "Lu", "Si", "Si", "Si", "Lu", "Si", "Lu", "Lu", "Se", "Cd", "Se", "Lu", "Se", "Si", "Se", "Lu", "Cd", "Cd", "Cd", "Te", "Te", "Te", "Te", "Cd", "Cd", "Cd", "Cd", "Se", "Se", "Se", "Se", "Cd", "Cd", "Cd", "Cd", "Te", "Te", "Te", "Te", "Cd", "Cd", "Cd", "Cd", "Se", "Se", "Se", "Se", "Cd", "Cd", "Cd", "Cd", "Te", "Te", "Te", "Te", "Cd", "Cd", "Cd", "Cd", "Se", "Se", "Se", "Se", "Cd", "Cd", "Cd", "Cd", "Te", "Te", "Te", "Te", "Cd", "Cd", "Cd", "Cd", "Se", "Se", "Te", "Se", "Se", "Si", "Lu", "Lu", "Lu", "Si", "Si", "Si", "Lu", "Lu", "Lu", "Si", "Si", "Si", "Lu", "Lu", "Lu", "Si", "Si", "Si", "Si", "Si", "Si", "Si", "Si", "Si", "Lu", "Lu", "Lu", "Lu", "Lu", "Lu", "Si", "Si", "Si", "Si", "Si", "Si", "Lu", "Lu", "Lu", "Si", "Si", "Si", "Si", "Si", "Si", "Si", "Si", "Si", "Lu", "Lu", "Lu"], "cartesian_positions_angstrom": [[-6.641, 10.898, -18.058], [2.358, 4.9, -18.115], [-3.671, 7.824, -18.012], [-3.783, 10.72, -17.917], [-0.775, 7.689, -17.871], [-0.653, 4.838, -17.84], [-6.592, 7.898, -17.754], [-3.619, 4.895, -17.697], [-0.498, 1.957, -17.514], [-4.47, 12.918, -16.23], [1.631, 4.079, -16.157], [-1.532, 9.923, -16.051], [1.434, 7.118, -15.97], [-3.797, 7.94, -15.237], [-6.161, 9.472, -15.14], [-1.316, 4.581, -14.85], [0.331, 2.404, -14.514], [-2.955, 11.53, -14.357], [2.747, 4.973, -14.325], [-0.229, 8.476, -14.112], [-2.174, 6.716, -13.49], [-5.831, 11.527, -13.232], [1.954, 6.39, -12.38], [-6.726, 6.939, -11.874], [0.066, 2.316, -11.222], [-4.16, 6.782, -11.032], [-0.344, 6.686, -10.911], [-4.665, 11.264, -10.647], [-0.019, 0.22, -9.297], [0.07, 8.981, -9.325], [-0.017, 4.41, -9.296], [-4.44, 8.904, -9.127], [-2.156, 9.01, -7.782], [-6.764, 8.998, -7.797], [2.228, 4.524, -7.811], [-2.25, 4.477, -7.79], [-2.25, 6.751, -6.324], [-2.25, 11.252, -6.324], [-6.75, 11.252, -6.324], [2.25, 6.751, -6.324], [0.0, 6.751, -4.631], [-4.5, 6.751, -4.631], [-4.5, 11.252, -4.631], [0.0, 2.25, -4.631], [0.0, 9.002, -2.94], [-4.5, 9.002, -2.94], [0.0, 0.0, -2.94], [0.0, 4.501, -2.94], [-2.25, 9.002, -1.47], [-6.75, 9.002, -1.47], [2.25, 4.501, -1.47], [-2.25, 4.501, -1.47], [-2.25, 6.751, 0.0], [-2.25, 11.252, 0.0], [-6.75, 11.252, 0.0], [2.25, 6.751, 0.0], [0.0, 6.751, 1.693], [-4.5, 6.751, 1.693], [-4.5, 11.252, 1.693], [0.0, 2.25, 1.693], [0.0, 9.002, 3.384], [-4.5, 9.002, 3.384], [0.0, 0.0, 3.384], [0.0, 4.501, 3.384], [-2.25, 9.002, 4.854], [-6.75, 9.002, 4.854], [2.25, 4.501, 4.854], [-2.25, 4.501, 4.854], [-2.25, 6.751, 6.324], [-2.25, 11.252, 6.324], [-6.75, 11.252, 6.324], [2.25, 6.751, 6.324], [-0.007, 6.645, 7.962], [-4.495, 6.767, 7.937], [-4.505, 11.27, 8.17], [0.01, 2.165, 8.058], [-4.064, 8.909, 9.641], [-4.209, 4.495, 9.495], [-0.117, 4.307, 9.88], [4.332, 4.532, 9.977], [1.873, 5.666, 11.002], [-1.831, 8.684, 11.049], [-2.289, 4.919, 11.614], [-5.595, 7.983, 11.909], [1.337, 2.239, 11.952], [-7.671, 8.942, 12.322], [0.166, 7.263, 12.733], [3.062, 4.214, 12.968], [-2.601, 10.303, 13.059], [-5.057, 10.961, 14.509], [-2.106, 7.931, 14.533], [0.794, 4.996, 14.48], [-2.091, 4.998, 14.668], [-5.015, 8.062, 14.698], [0.862, 2.091, 14.72], [-7.962, 8.234, 14.79], [-4.951, 5.123, 14.797], [-2.006, 2.136, 14.606], [0.113, 7.24, 16.413], [-2.883, 10.2, 16.482], [3.115, 4.235, 16.423], [0.108, 4.268, 16.564], [-3.04, 7.042, 16.548], [-6.073, 10.063, 16.512], [-1.532, 2.586, 16.946], [-4.795, 5.298, 17.749], [-7.862, 8.267, 17.861], [1.202, 5.331, 18.364], [-1.98, 8.107, 18.36], [-5.028, 11.102, 18.349], [-1.955, 5.123, 18.434], [-4.976, 8.13, 18.448], [1.003, 2.165, 18.403], [0.206, 7.352, 20.113], [-2.755, 10.376, 20.063], [3.254, 4.319, 20.106], [-1.388, 2.723, 19.938], [-4.31, 5.786, 20.099], [-7.302, 8.832, 20.137], [0.304, 4.412, 20.43], [-2.653, 7.468, 20.562], [-5.628, 10.482, 20.575], [-2.134, 4.929, 21.97], [-5.145, 7.979, 21.993], [0.827, 1.993, 21.974], [2.185, 6.294, 21.982], [-0.885, 9.211, 21.983], [-3.862, 12.256, 22.024], [0.402, 4.502, 23.381], [-2.604, 7.495, 23.36], [-5.594, 10.543, 23.292], [-1.265, 2.843, 23.821], [-4.267, 5.823, 23.759], [-7.28, 8.889, 23.876], [0.248, 7.332, 23.954], [-2.709, 10.33, 23.884], [3.211, 4.419, 23.933]]}}], "notes_on_the_results": {"notes": ["in cell 1 the two interfaces together are rich in the semiconductor's anions, as the search could choose among a face's endings and add atoms; a real contact with fewer to draw on could have another barrier", "at electron barriers under 0.14 eV the Fermi level is inside r²SCAN's own conduction band, whose electrons may hold the barrier up", "in its cell the two crystals have mixed, so the interface isn't abrupt: the barrier there is that of the mixed layer found, and not of the contact's own crystal and face, and the interface energy includes the heat of that reaction, as far as this thin cell and short search let it go", "the search could add or remove atoms at the chemical potentials given, as if from a reservoir, and the interface energy includes what that gained; had the two crystals been their only source, with pure elements left over or the alloy's proportions shifted, the same cells would give 0.36 J/m², or less if those elements reacted in turn", "along (001) this ordered alloy is a stack of pure planes, and the search tried only three of each face's four endings, so which parent compound's layer meets the contact, and a surplus of up to a plane, may come from that limit or from only a slight preference"]}, "run_times": ["structure search with the learned potential PET-MAD (137 atoms): 815 s on 16 vCPUs (AMD EPYC).", "r²SCAN relaxation in our DFT code (137 atoms): 1,351 s on 16 vCPUs (AMD EPYC).", "r²SCAN single point in our DFT code (137 atoms): 748 s on 16 vCPUs (AMD EPYC)."]}